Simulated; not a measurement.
{"material": "amorphous Hf₈₀Si₂₀ oxide", "family": "amorphous high-κ oxides", "design": {"base": "Hf", "second": "Si", "second_percent": 20, "third": null, "third_percent": 0, "fourth": null, "fourth_percent": 0, "nitrogen": 0}, "nominal_atomic_percent": {"Hf": 26.67, "O": 66.67, "Si": 6.67}, "method": "One cell of this glass, which learned potentials quenched from the melt and DFT then relaxed. One cell's values scatter about the glass's. Springs kept the hot anions from pairing. So fast a quench leaves more disorder than a real glass has, and the composition may really crystallise or unmix. VASP then calculated the cells in r²SCAN+rVV10 at one k-point, without spin. A cell counts as relaxed if no force is over 0.15 eV/Å. A learned potential proposes how the ions follow a strain or a field, and directions in which it slides are pinned. That can leave one cell's modulus a fifth too high. The moduli are Voigt's averages, an upper bound. Neighbours are counted within 1.32 times the cation's usual distance to its three nearest anions, and their means are over the cations. The mean bond length averages each kind of bond's median. The formation energy is from the elements' crystals and molecules, whose runs had their own cutoff and k-meshes, with no correction. The electrons' responses are plain r²SCAN's. The spectrum is of independent electrons on a finer mesh, with the empty bands raised by HSE06's shift. Tauc's line is fitted where α is 30,000 to 200,000 per cm, and no gap is given where it ends well below the cells' lowest transitions. The index is at 633 nm, from ε∞ in a finite field, with that spectrum's dispersion.", "check_against_measurements": {"summary": "Against measurements on dense films and bulk glasses of oxides and oxynitrides, this method's mean error, and its root-mean-square error in a change, were: density 1% low and 5% (45 cases); Young's modulus 18% low and 21% (29 cases); index 1% high and 3% (34 cases); dielectric constant κ 3% low and 37% (76 cases); Tauc gap 13% low and 23% (31 cases, and 1 with no value). Over amorphous materials of all sorts, they were 1% high and 2% for 50 bond lengths, and 1% high and 13% for 53 coordination numbers. No formation energy or thermal conductivity was compared.", "properties": {"density": {"bar": "met", "least_change_taken_as_resolved": "12%"}, "Young's modulus": {"bar": "missed, with an error in a change of 21% (23% among films), against a bar of 11% and 64% for predicting no change", "least_change_taken_as_resolved": "26%"}, "refractive index": {"bar": "missed, with an error in a change of 4.1% among films, against a bar of 3.5% and 19% for predicting no change", "least_change_taken_as_resolved": "7%"}, "dielectric constant κ": {"bar": "missed, with an error in a change of 37% (45% among films), against a bar of 15% and 90% for predicting no change", "least_change_taken_as_resolved": "57%"}, "Tauc gap": {"bar": "missed, with an error in a change of 23%, against a bar of 9% and 39% for predicting no change", "least_change_taken_as_resolved": "26%"}, "mean bond length": {"bar": "missed, with an error in a change of 2.7% among films, against a bar of 2% and 22% for predicting no change", "least_change_taken_as_resolved": "4%"}, "mean coordination number": {"bar": "missed, with an error in a change of 13% (15% among films), against a bar of 10% and 69% for predicting no change", "least_change_taken_as_resolved": "17%"}}}, "atoms_in_the_cell": {"Hf": 27, "O": 68, "Si": 7}, "density_g_per_cm3": 8.235, "youngs_modulus_gpa": 166.088, "mean_coordination": 6.118, "mean_bond_length_angstrom": 2.049, "formation_energy_ev_per_atom": -3.581, "static_dielectric_constant": 14.771, "refractive_index": 2.0, "tauc_gap_ev": 5.722, "bulk_modulus_gpa": 131.539, "shear_modulus_gpa": 64.397, "electronic_dielectric_constant": 3.896, "hse06_gap_between_levels_at_gamma_ev": 5.699, "failures": [], "structure_from_the_learned_potential": {"cubic_cell_side_angstrom": 10.727, "positions_angstrom": {"Hf": [[3.003, 4.028, 9.436], [2.716, 5.462, 2.295], [1.561, 3.449, 4.416], [7.108, 1.401, 7.259], [4.328, 9.637, 6.836], [9.015, 6.31, 8.052], [10.374, 2.022, 1.67], [1.691, 6.809, 7.931], [9.262, 7.033, 4.908], [8.67, 3.773, 4.99], [7.687, 7.87, 0.214], [0.35, 7.567, 0.262], [3.391, 8.82, 2.294], [2.228, 10.271, 10.404], [4.939, 3.665, 4.433], [5.71, 6.884, 3.665], [1.284, 0.144, 6.612], [5.5, 5.392, 0.761], [5.328, 0.299, 9.977], [7.078, 2.09, 2.379], [3.842, 2.12, 1.648], [1.728, 7.48, 4.883], [4.045, 7.838, 9.831], [8.367, 3.205, 9.821], [8.685, 0.029, 10.153], [8.701, 5.02, 1.81], [6.536, 9.776, 4.274]], "O": [[10.273, 10.097, 6.157], [5.662, 0.094, 7.881], [5.229, 4.402, 9.699], [1.51, 1.192, 4.755], [6.977, 6.443, 1.854], [3.33, 7.167, 3.516], [7.003, 3.357, 7.968], [7.099, 3.939, 0.983], [3.939, 2.821, 8.21], [0.36, 6.807, 6.366], [10.698, 6.691, 9.098], [2.783, 0.498, 2.365], [1.881, 8.247, 9.55], [3.778, 9.836, 8.992], [5.848, 7.073, 10.349], [8.588, 10.42, 8.153], [0.957, 3.18, 2.554], [9.671, 1.757, 9.241], [8.5, 1.496, 0.84], [0.118, 0.402, 2.748], [5.229, 7.956, 5.579], [3.25, 0.772, 6.789], [1.385, 2.952, 9.842], [3.215, 3.239, 5.707], [0.038, 7.784, 3.936], [5.124, 5.594, 5.176], [4.941, 10.45, 5.115], [4.15, 9.49, 0.522], [3.545, 4.071, 0.762], [3.067, 6.478, 6.37], [1.608, 8.98, 1.189], [7.517, 7.819, 4.178], [3.109, 6.041, 9.264], [6.906, 9.8, 10.63], [8.1, 7.673, 9.102], [2.101, 9.436, 3.901], [7.136, 1.441, 9.409], [9.517, 9.103, 0.188], [7.595, 10.287, 5.936], [1.184, 0.163, 8.682], [2.221, 9.026, 6.551], [1.663, 5.434, 4.103], [4.539, 7.799, 7.84], [0.545, 0.848, 0.115], [9.232, 5.415, 3.678], [1.554, 4.675, 7.838], [9.281, 6.657, 0.827], [8.997, 2.912, 2.983], [9.696, 3.826, 0.505], [8.473, 2.158, 6.043], [0.725, 2.161, 7.547], [5.47, 2.295, 6.104], [5.363, 8.726, 2.874], [8.515, 5.481, 6.166], [4.956, 5.168, 2.727], [5.644, 1.582, 0.865], [6.914, 3.692, 4.0], [5.18, 2.054, 3.189], [8.789, 8.037, 6.709], [9.719, 4.187, 8.253], [3.247, 3.52, 3.219], [7.663, 5.206, 9.329], [5.716, 5.706, 7.469], [3.806, 6.895, 1.09], [1.199, 6.087, 1.227], [0.021, 3.805, 5.753], [3.437, 1.211, 10.529], [7.381, 0.323, 3.11]], "Si": [[8.846, 9.656, 6.759], [1.542, 0.187, 3.434], [4.73, 6.651, 6.52], [0.594, 1.65, 9.27], [0.29, 3.742, 7.386], [3.961, 2.216, 6.744], [6.3, 4.695, 8.521]]}}, "structure_relaxed_by_dft": {"cubic_cell_side_angstrom": 10.717, "positions_angstrom": {"Hf": [[2.989, 4.036, 9.43], [2.71, 5.449, 2.295], [1.564, 3.429, 4.406], [7.112, 1.393, 7.256], [4.328, 9.626, 6.832], [9.013, 6.312, 8.041], [10.367, 2.027, 1.661], [1.702, 6.837, 7.926], [9.25, 7.025, 4.903], [8.668, 3.771, 4.983], [7.674, 7.857, 0.218], [0.341, 7.573, 0.258], [3.382, 8.802, 2.29], [2.228, 10.266, 10.394], [4.94, 3.659, 4.425], [5.699, 6.88, 3.658], [1.283, 0.142, 6.602], [5.496, 5.375, 0.764], [5.335, 0.301, 9.975], [7.074, 2.095, 2.369], [3.83, 2.121, 1.648], [1.719, 7.455, 4.873], [4.05, 7.832, 9.831], [8.353, 3.2, 9.821], [8.683, 0.027, 10.15], [8.701, 5.015, 1.811], [6.525, 9.763, 4.265]], "O": [[10.26, 10.087, 6.151], [5.666, 0.09, 7.87], [5.211, 4.405, 9.687], [1.507, 1.192, 4.752], [6.976, 6.426, 1.856], [3.327, 7.154, 3.517], [6.986, 3.344, 7.978], [7.097, 3.929, 0.974], [3.923, 2.824, 8.203], [0.351, 6.797, 6.361], [10.695, 6.719, 9.083], [2.782, 0.493, 2.371], [1.891, 8.257, 9.553], [3.794, 9.829, 8.987], [5.846, 7.055, 10.341], [8.577, 10.404, 8.153], [0.991, 3.16, 2.526], [9.651, 1.757, 9.22], [8.489, 1.507, 0.836], [0.11, 0.404, 2.746], [5.225, 7.953, 5.576], [3.25, 0.764, 6.789], [1.382, 2.939, 9.845], [3.208, 3.227, 5.695], [0.034, 7.767, 3.915], [5.126, 5.587, 5.17], [4.924, 10.445, 5.1], [4.138, 9.489, 0.524], [3.544, 4.074, 0.765], [3.057, 6.461, 6.349], [1.605, 8.977, 1.192], [7.508, 7.816, 4.175], [3.097, 6.048, 9.269], [6.901, 9.785, 10.622], [8.089, 7.672, 9.091], [2.088, 9.416, 3.904], [7.132, 1.436, 9.407], [9.505, 9.086, 0.199], [7.581, 10.276, 5.928], [1.187, 0.164, 8.665], [2.214, 9.007, 6.565], [1.655, 5.42, 4.092], [4.504, 7.781, 7.833], [0.518, 0.83, 0.105], [9.238, 5.409, 3.677], [1.563, 4.68, 7.832], [9.275, 6.64, 0.813], [9.006, 2.917, 2.979], [9.695, 3.819, 0.506], [8.474, 2.155, 6.04], [0.721, 2.163, 7.539], [5.472, 2.296, 6.102], [5.356, 8.721, 2.867], [8.499, 5.469, 6.157], [4.95, 5.157, 2.727], [5.637, 1.577, 0.867], [6.916, 3.694, 3.987], [5.179, 2.066, 3.176], [8.774, 8.026, 6.704], [9.715, 4.199, 8.244], [3.246, 3.517, 3.22], [7.654, 5.205, 9.324], [5.706, 5.703, 7.462], [3.815, 6.892, 1.099], [1.208, 6.092, 1.217], [0.027, 3.805, 5.74], [3.434, 1.218, 10.524], [7.381, 0.331, 3.109]], "Si": [[8.831, 9.645, 6.754], [1.534, 0.177, 3.432], [4.718, 6.64, 6.508], [0.585, 1.647, 9.253], [0.294, 3.752, 7.374], [3.96, 2.213, 6.738], [6.291, 4.694, 8.514]]}}, "run_times": ["melt and quench on the learned potential PET-MAD-S 1.6, 4 runs (99 to 102 atoms): 4,720 to 8,307 s each on 4 vCPUs (AMD EPYC, Intel Xeon).", "r²SCAN+rVV10 relaxation in VASP, 6 runs (99 to 102 atoms): 295 to 596 s each on 16 vCPUs (AMD EPYC).", "r²SCAN response to a field in VASP, 4 runs (99 to 102 atoms): 1,277 to 1,875 s each on 16 vCPUs (AMD EPYC).", "r²SCAN+rVV10 force constants in VASP, 4 runs (99 to 102 atoms): 483 to 808 s each on 16 vCPUs (AMD EPYC, Intel Xeon).", "r²SCAN+rVV10 elastic constants in VASP, 5 runs (99 to 102 atoms): 859 to 2,600 s each on 16 vCPUs (AMD EPYC, Intel Xeon).", "HSE06 levels in VASP, 4 runs (99 to 102 atoms): 155 to 281 s each on 16 vCPUs (AMD EPYC, Intel Xeon).", "r²SCAN optical spectrum in VASP, 4 runs (99 to 102 atoms): 449 to 771 s each on 16 vCPUs (AMD EPYC, Intel Xeon).", "melt and quench on the learned potential PET-MAD-S 1.6 (with VASP's single points, to correct its pressure), 2 runs (102 atoms): 6,279 to 7,161 s each on 4 vCPUs (AMD EPYC).", "r²SCAN+rVV10 elastic constants in VASP, with no result: 1,302 s on 16 vCPUs (AMD EPYC)."]}